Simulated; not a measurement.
{"step": "CH3CH2CH2CH* → CH3CH2CH2C* + H*", "face": "Ni(111)", "about": "Part of a network of reactions for the thermal atomic layer deposition of Ni on itself. The slab was cut from the crystal at rev-vdW-DF2's lattice (a = 3.497 Å), and is 6.1 Å thick, with its lowest 50% of atoms held. It's a magnet in rev-vdW-DF2, with up to 0.7 μB on an atom, and the learned potentials that proposed its structures take no spin. In rev-vdW-DF2's tests of this slab with Cl, CO and an adatom, a finer k-mesh than the energies' moved an energy of adsorption by up to 0.01 eV (0.8%), a wider cell (where the site was the same) by 0.007 eV (0.4%), and more held layers by 0.01 eV (0.6%), where the percentages are of those energies' mean size. r²SCAN+rVV10 makes the clean slab a stronger magnet than rev-vdW-DF2 does (0.81 μB an atom against 0.65), and can stand apart on it: counted from CH₄ and H₂, it puts a C atom 0.48 eV higher, against at most 0.13 on the pure metals without spin.", "method": "Plane-wave PAW DFT in our DFT code. rev-vdW-DF2 made the structures and vibrations, from starts that learned potentials proposed, and r²SCAN+rVV10, optB88-vdW and RPBE are single points on those structures. optB88-vdW is close kin to rev-vdW-DF2, so their agreement shows little, and RPBE has no dispersion, so it binds large fragments too weakly. A star marks what is adsorbed. Each fragment is alone in its cell on a clean face, where a film that grows is crowded and rough. Energies are electronic, with no zero-point energy unless they say so. The slab is Ni64, with its lowest 32 atoms held, in a cell of 0.85 nm² by 25 Å, with a dipole correction. Its k-mesh is 2×2 shifted for structures and 3×3 shifted for energies, which are extrapolated from a Gaussian smearing of 0.2 eV. Each energy had a search for lower electronic states. rev-vdW-DF2's also tested for a magnet, and the other methods have spin only where it found one. Wavenumbers are with the slab held still, so by the reduced mass the stretch of a bond to one of its atoms is too low, by up to about half where that atom is much the lighter. Reactants and products are each at their lowest found, and apart, from runs that aren't among those timed here. Atoms count as bonded within 1.22 times the sum of their covalent radii plus 0.1 Å, and hollows of different stacking aren't told apart.", "search": "The learned potential PET-MAD began 18 scans and 40 guesses with the bonds half made, and refined the lowest, which it also tried at 24 other places. Another learned potential climbed from 32 copies of the lowest tops. DFT tried 4 of the lowest paths, and a lower one may exist. Moves between sites and conformers are taken to be faster than the step. One calculator jumped between all these structures, which is the likely cause of any warning on its trajectory's energy.", "known_errors": ["Against 15 barriers of small molecules on Ru, Rh, Ir and NiAl, derived from measurements (three are those of functionals that match molecular beams, one of them RPBE), the mean absolute error was 0.41 eV (46% of the mean size) in rev-vdW-DF2, 0.50 (55%) in r²SCAN+rVV10, 0.35 (39%) in optB88-vdW and 0.16 (18%) in RPBE. On average rev-vdW-DF2 put the 7 from the gas 0.56 eV (77%) too low, the 5 splittings on the surface 0.29 eV (31%) too low and the 3 recombinations 0.28 eV (22%) too high. In rev-vdW-DF2, 29 differences between them of over 0.2 eV (0.87 on average) were 58% off, and 86% had the right sign. So rev-vdW-DF2 missed our pass mark (0.2 eV and 25%, with differences under 50% off and 85% right in sign). RPBE met it. Trends between faces are barely tested. No measured case had a halogen, a precursor or a large ligand, or was on Mo or a silicide.", "A random 162 steps were searched again on PET-MAD alone, about three times as hard and from another seed. In rev-vdW-DF2 its top was over 0.1 eV lower (about 14% of a typical barrier) in 24, and that much higher in 11. Only 10 of the lower ones were converged saddles that lead to the products, and those were at most 0.5 eV lower.", "As a test of the program alone, VASP made r²SCAN+rVV10 single points on the same structures for 1099 steps of smaller fragments without spin. Its barriers differed from our DFT code's by a mean 0.004 eV (0.6% of their mean size), and by at most 0.03."], "outcome": "The top is a saddle that was converged on DFT's forces, with a negative curvature along its mode. DFT relaxations from its two sides gave the structures before and after it. Those could stop at 0.05 eV/Å, so either may be a shelf and no true minimum.", "top_above_the_reactants_eV": {"rev-vdW-DF2": 0.16, "r²SCAN+rVV10": 0.24, "optB88-vdW": 0.2, "RPBE": 0.1, "range": "0.14 eV, 80% of their mean size (0.08 eV without RPBE)"}, "reaction_energy_eV": {"rev-vdW-DF2": -0.63, "r²SCAN+rVV10": -0.53, "optB88-vdW": -0.61, "RPBE": -0.55, "range": "0.10 eV, 17% of their mean size (0.10 eV without RPBE)", "signs": "agree"}, "rates": {"about": "By transition-state theory, at kT/h over the highest in free energy of the top and the two sides, with no tunnelling, diffusion or count of equivalent paths. Where two fragments meet, a constant is per site, and is to be multiplied by both coverages. The adsorbate's atoms vibrate harmonically on a rigid slab, with imaginary modes and those under 50 cm⁻¹ raised to that, which understates the entropy of what is loosely bound.", "°C": [200, 300, 400], "forward": {"rev-vdW-DF2_zero_point_change_to_the_top_eV": -0.1, "rev-vdW-DF2_prefactor_over_the_top_at_300_°C_per_s": "1.4e+13", "log10_rate_constant_per_s": {"rev-vdW-DF2": [12.4, 12.6, 12.7], "r²SCAN+rVV10": [11.6, 11.9, 12.2], "optB88-vdW": [11.9, 12.2, 12.4], "RPBE": [13.0, 13.1, 13.1], "range": [1.4, 1.2, 0.9], "range_without_RPBE": [0.8, 0.7, 0.5]}}, "backward": {"rev-vdW-DF2_zero_point_change_to_the_top_eV": -0.01, "rev-vdW-DF2_prefactor_over_the_top_at_300_°C_per_s": "1.9e+13", "log10_rate_constant_per_s": {"rev-vdW-DF2": [4.9, 6.5, 7.5], "r²SCAN+rVV10": [5.2, 6.7, 7.7], "optB88-vdW": [4.7, 6.3, 7.4], "RPBE": [6.4, 7.6, 8.5], "range": [1.7, 1.3, 1.1], "range_without_RPBE": [0.5, 0.4, 0.3]}}}, "in_rev-vdW-DF2": {"apart": {"CH3CH2CH2CH*": "C to 3 Ni; H to 1 Ni", "CH3CH2CH2C*": "C to 3 Ni", "H*": "H to 3 Ni"}, "along_the_path": {"before": {"eV_against_the_top_on_the_structures_mesh": -0.15, "parting_C1–H2_Å": 1.2, "bonded": "C to 3 Ni; H to 1 Ni"}, "top": {"eV_against_the_top_on_the_structures_mesh": 0.0, "parting_C1–H2_Å": 1.58, "bonded": "C to 3 Ni; H to 1 Ni"}, "after": {"eV_against_the_top_on_the_structures_mesh": -0.79, "parting_C1–H2_Å": 2.97, "bonded": "C to 3 Ni; H to 3 Ni"}}, "at_the_top": {"bonds_to_the_slab_Å": {"C1–Ni(s)": [1.87, 1.88, 1.89], "H2–Ni(s)": [1.48]}, "own_bonds_Å": {"C1–C3": 1.5, "C3–C6": 1.54, "C6–C9": 1.53}, "bader_charge_e": -0.3, "bader_charges_e": {"C1": -0.41, "C3": 0.05, "C6": 0.05, "C9": 0.03}, "work_function_eV": {"clean": 5.33, "with_it": 4.64}, "d_band_centre_of_the_bonded_atoms_when_clean_eV": -1.46, "moment_of_the_cell_μB": {"clean": 41.45, "with_it": 39.87}, "largest_move_of_a_slab_atom_Å": 0.1, "wavenumbers_cm-1": "690i 53 73 84 181 193 240 264 272 418 452 609 726 848 866 1020 1049 1062 1074 1199 1235 1270 1308 1365 1397 1434 1448 1455 1970 2894 2918 2935 2943 2955 3002 3012", "structure_Å": "C1 0.00 0.00 1.29; H2 -1.33 0.81 1.57; C3 0.28 -0.23 2.75; H4 1.26 -0.74 2.84; H5 0.39 0.75 3.26; C6 -0.80 -1.06 3.46; H7 -0.91 -2.02 2.92; H8 -1.77 -0.54 3.36; C9 -0.47 -1.31 4.93; H10 0.48 -1.86 5.03; H11 -0.36 -0.36 5.48; H12 -1.26 -1.90 5.42; Ni(s) 0.01 -1.43 0.06; Ni(s) -1.25 0.72 0.09; Ni(s) 1.25 0.71 0.08"}}, "run_times": ["a search for a fragment's poses with the learned potential PET-MAD (76 atoms): 776 s on 16 vCPUs (Intel Xeon).", "a search for a step's saddles with the learned potential PET-MAD (76 atoms): 1,104 s on 16 vCPUs (AMD EPYC).", "rev-vdW-DF2 search for a saddle and its ends in our DFT code, with the learned potential PET-MAD choosing the steps, 2 runs (76 atoms): 1,934 to 3,051 s each on 16 vCPUs (Intel Xeon).", "rev-vdW-DF2 relaxation of a slab in our DFT code (64 atoms): 78 s on 16 vCPUs (AMD EPYC).", "rev-vdW-DF2 single point on a slab in our DFT code, with a search for lower electronic states, 3 runs (64 to 76 atoms): 123 to 237 s each on 16 vCPUs (AMD EPYC).", "r²SCAN+rVV10 single point on a slab in our DFT code, with a search for lower electronic states, 2 runs (64 to 76 atoms): 859 to 895 s each on 16 vCPUs (AMD EPYC, Intel Xeon).", "optB88-vdW single point on a slab in our DFT code, with a search for lower electronic states, 2 runs (64 to 76 atoms): 290 to 463 s each on 16 vCPUs (AMD EPYC, Intel Xeon).", "RPBE single point on a slab in our DFT code, with a search for lower electronic states, 2 runs (64 to 76 atoms): 187 to 313 s each on 16 vCPUs (Intel Xeon).", "searches for saddles and their ends with a learned potential, and not DFT (76 atoms): 16 s on one shared H100.", "rev-vdW-DF2 force constants of an adsorbate by finite differences in our DFT code, 2 runs (76 atoms): 861 to 1,142 s each on 16 vCPUs (AMD EPYC)."]}